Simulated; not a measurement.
{"formula": "Th3N4", "space_group": "R-3m", "property": "quasiparticle band gap", "method": {"name": "G₀W₀ from r²SCAN with the DFT code's correction for the incomplete basis and the self-energy's off-diagonal terms, without phonons or spin–orbit coupling, but for the values that name the coupling", "program": "The DFT code, with the basis correction and the off-diagonal terms from", "known_error": "In our tests on 3 compounds of La or Th, G₀W₀ from r²SCAN with the basis correction and the off-diagonal terms missed 3 measured band gaps by 0.4 eV on average (by 7% in the median) and by 0.6 at worst, and was always too wide. Spin–orbit coupling was included in those tests."}, "notes": ["For the gap with spin–orbit coupling, each band edge is moved as the coupling moves it in r²SCAN.", "Coordinates of k are in the reciprocal axes of the conventional cell."], "values": {"band_gap_eV": 2.42, "gap_type": "indirect", "valence_top_at": "near k = (0.33, 0.33, 0.5)", "conduction_bottom_at": "zone-boundary point k = (0, 0.5, 1)", "least_direct_gap_eV": 2.84, "least_direct_gap_at": "near k = (0.29, 0.35, 1)", "numerical_error_eV": 0.26, "quasiparticle_weight_at_valence_top": 0.77, "quasiparticle_weight_at_conduction_bottom": 0.8, "gap_between_the_same_states_in_r²SCAN_eV": 1.79, "gap_between_the_same_states_with_bare_exchange_eV": 9.1, "band_gap_with_spin_orbit_eV": 2.32, "valence_top_with_spin_orbit_at": "near k = (0.32, 0.34, 0.99)", "least_direct_gap_with_spin_orbit_eV": 2.74}, "measured": ["Measured: band gap 1.7 eV."], "structure": {"cell": {"a": 3.874, "c": 27.468}, "sites": [["Th", "3a", 0, 0, 0], ["Th", "6c", 0, 0, 0.2219], ["N", "6c", 0, 0, 0.1325], ["N", "6c", 0, 0, 0.377]], "relaxed_in": "r²SCAN", "starting_structure": "a measured one from the Crystallography Open Database"}, "ground_state": {"method": "r²SCAN", "program": "dft", "energy_above_hull_meV_per_atom": 0, "band_gap_eV": 1.78, "band_gap_with_spin_orbit_eV": 1.69, "magnetic_order": "none"}, "notes_on_the_results": {"notes": ["On 128 k-points, with the screening and the empty bands cut off at 100 eV, G₀W₀'s gap is an unconverged 2.14 eV between the two states that form the edges with the basis correction, but before the bands mix. Extrapolating the mesh, from 49 and 128 points, changes that by −0.01 eV. The DFT code's own correction for the incomplete basis, taken from two further runs on that finer mesh, one without it and one with it and with the program's own choice of bands and screening cutoff, changes it by +0.32 eV. The self-energy's off-diagonal terms, which let the bands mix, are from one more run on that mesh, with more bands, and change the gap by −0.04 eV. An edge lies between the mesh's points, where the correction is interpolated. The numerical error is about ±0.26 eV, mostly from the basis. The basis's share of that error isn't measured for this crystal, but is taken as 40% of the correction, and at least 0.25 eV. That of the mixing is taken as 2% of the gap.", "r²SCAN can mix the empty f levels of Th with the d levels, which the off-diagonal terms can undo. For Th the effect of those terms is less sure, and may be overstated.", "The weights Z, the gaps between the same states and any remark on the bands' order are for the states before they mix.", "The compact f levels of Th converge very slowly with the basis in GW, so where they form a band edge, the gap rests on the DFT code's correction for that basis, and may be off by a few tenths of an eV.", "The quasiparticle equation is linearised, but for the off-diagonal terms' effect, which is the difference between its roots with and without them. The weights Z are from the runs without the basis correction.", "The DFT code gives the quasiparticle levels and their correction for the basis, and our own scripts extrapolate them in k-points and interpolate them onto a denser mesh of k-points."]}, "run_times": {"this_property": ["G₀W₀@r²SCAN quasiparticle energies with their ground state, 2 runs (7 atoms, 298 bands, 100 eV screening cutoff): 28 s (32 k-points) and 34 s (49 k-points) on 4 vCPUs (Intel Xeon).", "G₀W₀@r²SCAN quasiparticle energies with their ground state (7 atoms, 128 k-points, 298 bands, 100 eV screening cutoff): 24 s on 16 vCPUs (AMD EPYC).", "r²SCAN single point with band energies, 2 runs (7 atoms, 100 k-points): 5 s (bands at 2 k-points) and 7 s (bands at 7 k-points) on 4 vCPUs (Intel Xeon).", "G₀W₀@r²SCAN quasiparticle energies without the basis correction, with their ground state (7 atoms, 128 k-points, 298 bands, 100 eV screening cutoff): 3.3 min on 4 vCPUs (Intel Xeon).", "G₀W₀@r²SCAN quasiparticle energies with the basis correction, with their ground state (7 atoms, 128 k-points, 227 bands, 100 eV screening cutoff): 3.9 min on 4 vCPUs (Intel Xeon).", "G₀W₀@r²SCAN quasiparticle energies with the basis correction and off-diagonal terms, with their ground state (7 atoms, 128 k-points, 285 bands, 100 eV screening cutoff): 6.9 min on 4 vCPUs (Intel Xeon).", "r²SCAN+SOC single point with band energies (7 atoms, 100 k-points, with a search for the band edges over many further k-points): 6 s on 16 vCPUs (AMD EPYC).", "Together these used 69 vCPU-minutes."]}}